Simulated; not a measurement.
{"step": "CH2CHCCH* → CHCHCCH* + H*", "face": "Rh(100)", "about": "Part of a network of reactions for the thermal atomic layer deposition of Rh on itself. The slab was cut from the crystal at rev-vdW-DF2's lattice (a = 3.811 Å), and is 7.6 Å thick, with its lowest 60% of atoms held. In rev-vdW-DF2 its surface energy is 14% above that of the lowest face that was tried, (111). In rev-vdW-DF2's tests of this slab with Cl, CO and an adatom, a finer k-mesh than the energies' moved an energy of adsorption by up to 0.01 eV (0.6%), a wider cell (where the site was the same) by 0.007 eV (0.4%), and more held layers by 0.02 eV (1.1%), where the percentages are of those energies' mean size.", "method": "Plane-wave PAW DFT in our DFT code. rev-vdW-DF2 made the structures and vibrations, from starts that learned potentials proposed, and r²SCAN+rVV10, optB88-vdW and RPBE are single points on those structures. optB88-vdW is close kin to rev-vdW-DF2, so their agreement shows little, and RPBE has no dispersion, so it binds large fragments too weakly. A star marks what is adsorbed. Each fragment is alone in its cell on a clean face, where a film that grows is crowded and rough. Energies are electronic, with no zero-point energy unless they say so. The slab is Rh80, with its lowest 48 atoms held, in a cell of 1.16 nm² by 25 Å, with a dipole correction. Its k-mesh is 2×2 shifted for structures and 3×3 for energies, which are extrapolated from a Gaussian smearing of 0.2 eV. Each energy had a search for lower electronic states. rev-vdW-DF2's also tested for a magnet, and the other methods have spin only where it found one. Wavenumbers are with the slab held still, so by the reduced mass the stretch of a bond to one of its atoms is too low, by up to about half where that atom is much the lighter. Reactants and products are each at their lowest found, and apart, from runs that aren't among those timed here. Free molecules and solids were relaxed in rev-vdW-DF2 too, in cells and meshes of their own, and each method has one cutoff for them and the slab. Atoms count as bonded within 1.22 times the sum of their covalent radii plus 0.1 Å, and hollows of different stacking aren't told apart.", "search": "The learned potential PET-MAD began 18 scans and 40 guesses with the bonds half made, and refined the lowest, which it also tried at 24 other places. Another learned potential climbed from 32 copies of the lowest tops. DFT tried 2 of the lowest paths, and a lower one may exist. Moves between sites and conformers are taken to be faster than the step. One calculator jumped between all these structures, which is the likely cause of any warning on its trajectory's energy.", "known_errors": ["Against 15 barriers of small molecules on Ru, Rh, Ir and NiAl, derived from measurements (three are those of functionals that match molecular beams, one of them RPBE), the mean absolute error was 0.41 eV (46% of the mean size) in rev-vdW-DF2, 0.50 (55%) in r²SCAN+rVV10, 0.35 (39%) in optB88-vdW and 0.16 (18%) in RPBE. On average rev-vdW-DF2 put the 7 from the gas 0.56 eV (77%) too low, the 5 splittings on the surface 0.29 eV (31%) too low and the 3 recombinations 0.28 eV (22%) too high. In rev-vdW-DF2, 29 differences between them of over 0.2 eV (0.87 on average) were 58% off, and 86% had the right sign. So rev-vdW-DF2 missed our pass mark (0.2 eV and 25%, with differences under 50% off and 85% right in sign). RPBE met it. Trends between faces are barely tested. No measured case had a halogen, a precursor or a large ligand, or was on Mo or a silicide.", "A random 162 steps were searched again on PET-MAD alone, about three times as hard and from another seed. In rev-vdW-DF2 its top was over 0.1 eV lower (about 14% of a typical barrier) in 24, and that much higher in 11. Only 10 of the lower ones were converged saddles that lead to the products, and those were at most 0.5 eV lower.", "As a test of the program alone, VASP made r²SCAN+rVV10 single points on the same structures for 1099 steps of smaller fragments without spin. Its barriers differed from our DFT code's by a mean 0.004 eV (0.6% of their mean size), and by at most 0.03."], "outcome": "The top is a saddle that was converged on DFT's forces, with a negative curvature along its mode. DFT relaxations from its two sides gave the structures before and after it. Those could stop at 0.05 eV/Å, so either may be a shelf and no true minimum.", "top_above_the_reactants_eV": {"rev-vdW-DF2": 0.36, "r²SCAN+rVV10": 0.34, "optB88-vdW": 0.43, "RPBE": 0.44, "range": "0.10 eV, 25% of their mean size (0.09 eV without RPBE)"}, "top_above_the_free_molecule_eV": {"rev-vdW-DF2": -3.78, "r²SCAN+rVV10": -4.29, "optB88-vdW": -3.49, "RPBE": -2.3, "range": "1.99 eV, 57% of their mean size (0.80 eV without RPBE)", "signs": "agree"}, "reaction_energy_eV": {"rev-vdW-DF2": -0.12, "r²SCAN+rVV10": -0.18, "optB88-vdW": -0.07, "RPBE": -0.03, "range": "0.15 eV, of values near zero (0.11 eV without RPBE)", "signs": "too near zero to tell"}, "rates": {"about": "By transition-state theory, at kT/h over the highest in free energy of the top and the two sides, with no tunnelling, diffusion or count of equivalent paths. Where two fragments meet, a constant is per site, and is to be multiplied by both coverages. The adsorbate's atoms vibrate harmonically on a rigid slab, with imaginary modes and those under 50 cm⁻¹ raised to that, which understates the entropy of what is loosely bound.", "°C": [200, 300, 400], "forward": {"rev-vdW-DF2_zero_point_change_to_the_top_eV": -0.13, "rev-vdW-DF2_prefactor_over_the_top_at_300_°C_per_s": "6.0e+12", "log10_rate_constant_per_s": {"rev-vdW-DF2": [10.2, 10.7, 11.1], "r²SCAN+rVV10": [10.4, 10.9, 11.2], "optB88-vdW": [9.5, 10.2, 10.6], "RPBE": [9.4, 10.1, 10.5], "range": [1.0, 0.8, 0.7], "range_without_RPBE": [0.9, 0.7, 0.6]}}, "backward": {"rev-vdW-DF2_zero_point_change_to_the_top_eV": 0.0, "rev-vdW-DF2_prefactor_over_the_top_at_300_°C_per_s": "7.9e+12", "log10_rate_constant_per_s": {"rev-vdW-DF2": [7.7, 8.7, 9.3], "r²SCAN+rVV10": [7.2, 8.3, 9.0], "optB88-vdW": [7.6, 8.5, 9.2], "RPBE": [7.9, 8.8, 9.4], "range": [0.7, 0.5, 0.4], "range_without_RPBE": [0.5, 0.4, 0.3]}}, "from_the_gas": {"about": "Of an ideal gas that is trapped at every collision, and then either leaves or takes this step, on 15 sites a nm².", "collisions_per_site_and_s_at_10_Pa": [11000.0, 10000.0, 9400.0], "log10_chance_per_collision": {"rev-vdW-DF2": [0.0, 0.0, 0.0], "r²SCAN+rVV10": [0.0, 0.0, 0.0], "optB88-vdW": [0.0, 0.0, 0.0], "RPBE": [0.0, 0.0, 0.0], "range": [0.0, 0.0, 0.0], "range_without_RPBE": [0.0, 0.0, 0.0]}}}, "in_rev-vdW-DF2": {"apart": {"CH2CHCCH*": "C to 2 Rh (×2); C to 1 Rh (×2)", "CHCHCCH*": "C to 2 Rh (×3); C to 1 Rh", "H*": "H to 2 Rh"}, "along_the_path": {"before": {"eV_against_the_top_on_the_structures_mesh": -0.36, "parting_C6–H8_Å": 1.12, "bonded": "C to 2 Rh (×2); C to 1 Rh (×2)"}, "top": {"eV_against_the_top_on_the_structures_mesh": 0.0, "parting_C6–H8_Å": 1.62, "bonded": "C to 2 Rh (×3); C to 1 Rh; H to 1 Rh"}, "after": {"eV_against_the_top_on_the_structures_mesh": -0.52, "parting_C6–H8_Å": 2.87, "bonded": "C to 2 Rh (×3); C to 1 Rh; H to 2 Rh"}}, "at_the_top": {"bonds_to_the_slab_Å": {"C1–Rh(s)": [2.09, 2.1], "C3–Rh(s)": [1.99, 2.08], "C4–Rh(s)": [2.25], "C6–Rh(s)": [2.1, 2.13], "H8–Rh(s)": [1.62]}, "own_bonds_Å": {"C1–H2": 1.1, "C1–C3": 1.43, "C3–C4": 1.43, "C4–H5": 1.1, "C4–C6": 1.47, "C6–H7": 1.1}, "bader_charge_e": -0.5, "bader_charges_e": {"C1": -0.21, "H2": 0.07, "C3": -0.22, "C4": -0.05, "H5": 0.06, "C6": -0.2, "H7": 0.06, "H8": -0.0}, "work_function_eV": {"clean": 5.37, "with_it": 4.87}, "d_band_centre_of_the_bonded_atoms_when_clean_eV": -1.69, "largest_move_of_a_slab_atom_Å": 0.18, "wavenumbers_cm-1": "776i 185 259 290 323 367 435 442 519 553 583 677 794 869 916 1023 1060 1160 1225 1370 1857 2949 2968 2998", "structure_Å": "C1 0.00 0.00 1.49; H2 -0.02 0.50 2.48; C3 0.07 -1.42 1.39; C4 -0.53 -2.58 1.98; H5 -1.21 -2.47 2.83; C6 -0.11 -3.95 1.64; H7 -0.28 -4.68 2.45; H8 1.50 -3.88 1.66; Rh(s) -1.34 0.82 0.10; Rh(s) 1.30 0.84 0.09; Rh(s) -1.46 -1.88 0.06; Rh(s) 1.43 -1.81 -0.01; Rh(s) -1.36 -4.55 0.06; Rh(s) 1.33 -4.50 0.17"}}, "notes": ["No barrier was sought between the gas and its adsorbed state."], "run_times": ["a search for a fragment's poses with the learned potential PET-MAD (88 atoms): 1,090 s on 16 vCPUs (Intel Xeon).", "a search for a step's saddles with the learned potential PET-MAD (88 atoms): 959 s on 16 vCPUs (Intel Xeon).", "rev-vdW-DF2 search for a saddle and its ends in our DFT code, with the learned potential PET-MAD choosing the steps (88 atoms): 958 s on 16 vCPUs (Intel Xeon).", "rev-vdW-DF2 relaxation of a slab in our DFT code (80 atoms): 67 s on 16 vCPUs (Intel Xeon).", "rev-vdW-DF2 single point on a slab in our DFT code, with a search for lower electronic states, 3 runs (80 to 88 atoms): 36 to 509 s each on 16 vCPUs (AMD EPYC).", "r²SCAN+rVV10 single point on a slab in our DFT code, with a search for lower electronic states, 2 runs (80 to 88 atoms): 157 to 189 s each on 16 vCPUs (AMD EPYC).", "optB88-vdW single point on a slab in our DFT code, with a search for lower electronic states, 2 runs (80 to 88 atoms): 129 to 235 s each on 16 vCPUs (Intel Xeon).", "RPBE single point on a slab in our DFT code, with a search for lower electronic states, 2 runs (80 to 88 atoms): 111 to 153 s each on 16 vCPUs (Intel Xeon).", "searches for saddles and their ends with a learned potential, and not DFT (88 atoms): 21 s on one shared H100.", "rev-vdW-DF2 force constants of an adsorbate by finite differences in our DFT code, 2 runs (88 atoms): 543 to 1,534 s each on 16 vCPUs (AMD EPYC, Intel Xeon)."]}